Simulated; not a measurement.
{"formula": "Ba2CuMoO6", "space_group": "C2/m", "property": "refractive index and optical absorption", "method": {"name": "r²SCAN by independent particles, moved to HSE06's gap, without excitons, local fields, phonons or spin–orbit coupling", "program": "dft", "known_error": "We have no test on magnets, and in our tests on 54 other crystals with direct gaps over 1.2 eV, it missed the refractive index measured below the gap by 3% on average."}, "notes": ["The onsets share the error of HSE06's gap. In our tests on nine magnetic oxides of copper, HSE06's gap was always wider than the measured one, by 1.4 eV on average.", "Coordinates of k are in the reciprocal axes of the conventional cell.", "The remaining notes are on the crystal's structure and ground state.", "r²SCAN can choose the wrong magnetic order, or give one to a crystal that really has none."], "caution": "Some of these results are doubtful; see the notes after them.", "values": {"refractive_index_at_long_wavelengths": 2.21, "electronic_permittivity": 4.87, "refractive_index_at_589_nm": 2.29, "refractive_index_at_589_nm_by_polarisation": {"nearly perpendicular to the bc plane": 2.22, "along b": 2.29, "at 3° from c": 2.37}, "birefringence_at_long_wavelengths": 0.113, "birefringence_at_589_nm": 0.145, "abbe_number": 18, "onset_of_direct_absorption_at_1_per_μm_eV": 3.34, "onset_above_band_gap_eV": 0.07, "onset_of_direct_absorption_at_10_per_μm_eV": 3.85, "direct_absorption_at_589_nm_per_μm": 0, "efficiency_of_an_ideal_solar_cell_0.5_μm_thick_by_direct_absorption_percent": 1.3}, "structure": {"cell": {"a": 10.196, "b": 5.686, "c": 9.997, "beta": 107.96}, "sites": [["Ba", "4i", 0.1293, 0, 0.3786], ["Ba", "4i", 0.2837, 0, 0.8526], ["Cu", "4i", 0.4051, 0, 0.217], ["Mo", "2a", 0, 0, 0], ["Mo", "2d", 0, 0.5, 0.5], ["O", "4i", 0.1844, 0, 0.1238], ["O", "4i", 0.365, 0, 0.5968], ["O", "8j", 0.0485, 0.2423, 0.8887], ["O", "8j", 0.105, 0.2679, 0.631]], "relaxed_in": "r²SCAN", "starting_structure": "a calculated one from the Alexandria database"}, "ground_state": {"method": "r²SCAN", "program": "dft", "energy_above_hull_meV_per_atom": 44, "magnetic_order": "antiferromagnetic"}, "notes_on_the_results": {"notes": ["Every transition is moved up by 2.20 eV, which makes the least direct gap 3.34 eV, as in HSE06. The band gap in HSE06 is 3.27 eV, and without phonons nothing is absorbed between the two.", "The transition across r²SCAN's least direct gap, at a point near k = (0, 0.2, 0), is weak: its Kane energy 2|p|²/m is 0.02 eV, as a mean over polarisations. The first transition at that point whose mean Kane energy is 1 eV or more lies 2.59 eV higher.", "The polarisations' onsets lie close together: their spread, from where one reaches 1 per μm to where all do, is 0.03 eV.", "Up to 10 eV, the mean ε₂, smoothed by 0.1 eV, has 5 peaks, of which the lowest in energy and the most prominent are 0.46 at 3.4 eV, 4.3 at 4.0 eV, 2.5 at 4.4 eV and 8.1 at 6.1 eV.", "The shift exceeds the gap that it corrects, so the strength of the absorption near the edge is uncertain. Where that absorption is strong, the index is uncertain too, even at long wavelengths. In a magnet one shift for all transitions is crude, and those within an ion's own shell, which colour many such crystals, are missing.", "The remaining notes are on the crystal's structure and ground state.", "The crystal's relaxation began in space group R-3m with 20 atoms in the primitive cell, and didn't keep that symmetry.", "Against the structure on which the magnetic orders were first compared, the lowest one's relaxation strains the crystal by up to 3.0% and shifts atoms by up to 0.26 Å.", "Without a U, the gap in r²SCAN of a compound with moments on an open d shell can be several times too narrow."]}, "run_times": {"this_property": ["HSE06 single point with band energies (20 atoms, 30 k-points, bands at 7 k-points, spin-polarised): 2.6 min on 16 vCPUs (AMD EPYC).", "r²SCAN single point with independent-particle optics (20 atoms, 160 k-points, 40-point k-mesh for the optics, 179 bands, k·p interpolation between the k-points, spin-polarised): 3.5 min on 16 vCPUs (AMD EPYC).", "r²SCAN single point with independent-particle optics (20 atoms, 160 k-points, 1 k-point for the optics, 56 empty bands, spin-polarised): 88 s on 16 vCPUs (AMD EPYC).", "Together these used 2.0 vCPU-hours."]}}